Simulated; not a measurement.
{"formula": "Gd2ZnO4", "space_group": "C2/m", "property": "surface energy and band edges", "of": {"face": "(1 0 0)", "termination": "O, with O at 0.37 Å and Gd at 0.77 Å beneath it as cut"}, "method": {"name": "r²SCAN on a slab, with HSE06 for the band edges that are marked so", "program": "dft", "known_error": "Magnets with a gap are untested, and on ten faces of other crystals ionisation energies were on average 0.8 eV too low in r²SCAN and 0.4 eV off in HSE06, and up to 1.7 and 1.1 too low."}, "notes": ["The slab was started in the crystal's magnetic order, and no other was tried at the face.", "The moments are sizes, for each element's outermost atoms, however deep those lie. Each is within a sphere whose radius is about 0.4 of its atom's shortest bond, so a change in that bond at the face changes the value by that alone.", "The cut breaks 11.3 Gd–O (2.27 to 2.41 Å) bonds per nm², for the two new faces together.", "The slab's atoms weren't shaken in DFT, so any distortion that orders the orbitals at the face may have been missed. In our tests with a U on six faces whose ions have a choice of orbitals, shaking lowered two surface energies, by 12 and 23%.", "The slab is bare and stoichiometric. A learned potential (PET-OMat, with Tb for Gd) chose its cut and starting positions, from which r²SCAN relaxed it, with its middle held. A reconstruction may have been missed.", "The remaining notes are on the crystal's structure and ground state.", "The gap in r²SCAN is typically 20 to 30% too narrow, by our tests.", "r²SCAN can choose the wrong magnetic order, or give one to a crystal that really has none."], "caution": "The crystal's structure or ground state is in some doubt; see the notes after the results.", "values": {"surface_energy_J_per_m2": 0.7, "ionisation_energy_eV": 6.3, "electron_affinity_eV": 2.84, "ionisation_energy_hse06_eV": 7.03, "electron_affinity_hse06_eV": 2.45, "gap_at_face_eV": 3.45, "tensile_surface_stress_averaged_over_directions_N_per_m": 1.6, "outer_atoms_move_out_from_slab_middle_A": {"O": -0.13}, "moment_within_spheres_of_topmost_atoms_μB": {"Gd": 6.83}, "their_moment_within_spheres_in_the_crystal_μB": {"Gd": 6.84}}, "structure": {"cell": {"a": 13.507, "b": 3.605, "c": 9.823, "beta": 120.53}, "sites": [["Gd", "4i", 0.1136, 0, 0.4515], ["Gd", "4i", 0.3444, 0, 0.1867], ["Zn", "4i", 0.3458, 0, 0.7865], ["O", "4i", 0.0796, 0, 0.6546], ["O", "4i", 0.2551, 0, 0.3655], ["O", "4i", 0.2966, 0, 0.9298], ["O", "4i", 0.4525, 0, 0.7212]], "relaxed_in": "r²SCAN", "starting_structure": "a guess, made by putting other elements into another crystal's structure, and relaxing or resizing it with learned potentials", "slab": {"atoms": 56, "thickness_A": 23.3, "surface_cell": {"a": 3.61, "b": 9.82, "gamma": 90.0}}}, "ground_state": {"method": "r²SCAN", "program": "dft", "energy_above_hull_meV_per_atom": 53, "magnetic_order": "antiferromagnetic", "kind_of_order_is_decided_in_this_method": false}, "notes_on_the_results": {"notes": ["The remaining notes are on the crystal's structure and ground state.", "The magnetic order is undecided, since the lowest states are too close to rank with confidence."]}, "run_times": {"this_property": ["The learned potential PET-OMat, first guess at the structure, which DFT may not use (28 atoms): 16 s on 4 vCPUs (AMD EPYC).", "The learned potential PET-OMat, screening and relaxations of candidate slabs, 5 runs: from 13 s (at most 96 atoms) to 5.3 min (at most 194 atoms, 9 faces) on 16 vCPUs, summing to 12 min.", "r²SCAN relaxation in a fixed cell, 8 runs (spin-polarised, cell with vacuum): from 38 s (28 atoms, 10 k-points, 6 steps) to 8.1 min (224 atoms, 2 k-points, 5 steps) on 16 vCPUs, summing to 28 min.", "r²SCAN single point, 14 runs (spin-polarised): from 7 s (28 atoms, 54 k-points) to 11 min (224 atoms, 4 k-points, cell with vacuum) on 16 vCPUs, summing to 34 min.", "r²SCAN single point (28 atoms, 8 k-points, spin-polarised, cell with vacuum): 28 s on 4 vCPUs (AMD EPYC).", "r²SCAN single point with band energies, 4 runs (spin-polarised, cell with vacuum): from 2.9 min (56 atoms, 18 k-points, bands at 21 k-points) to 34 min (224 atoms, 4 k-points, bands at 14 k-points) on 16 vCPUs, summing to 51 min.", "r²SCAN single point with band energies (28 atoms, 18 k-points, bands at 1 k-point, spin-polarised): 28 s on 4 vCPUs (Intel Xeon).", "HSE06 single point, 4 runs (spin-polarised): from 25 s (28 atoms, 18 k-points) to 16 min (140 atoms, 2 k-points, cell with vacuum) on 16 vCPUs, summing to 24 min.", "HSE06 single point, out of memory (140 atoms, 2 k-points, spin-polarised, cell with vacuum): 20 s on 16 vCPUs (AMD EPYC).", "Together these used 40 vCPU-hours.", "These runs were for 4 cuts of its faces together."]}}